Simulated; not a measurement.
{"formula": "Ti3SBr7", "space_group": "P3m1", "property": "orbital make-up of the electronic states", "method": {"name": "r²SCAN+U+rVV10 (U = 1.4 eV on Ti), with Löwdin's projections of the states", "program": "our DFT code", "known_error": "In our tests on eleven compounds of Cr to Ni, VASP's U, which acts on other orbitals than our DFT code's, gave the d states 1 to 9 points more of the valence edge, in one made the lowest empty state another band's, and moved the d states' centre up by up to 0.4 eV and the anion's p down by up to 0.6 in the five where those were compared, while another choice of orbitals often changes a share by 10 to 60% of itself."}, "notes": ["Our DFT code projects the states on free atoms' orbitals, made orthogonal by Löwdin's method, and our own script averages over energy, so counts and shares are approximate.", "A shell's centre is the mean energy of the middle 80% of its filled states, over all its element's atoms, and its marks are the means around their 10% and 90% points. Its count includes its share of the bonds, so a formally empty shell has one too.", "Energies are from the valence-band top, and states are counted down to −17 eV. A shell may have gaps between its marks, so its centre is a mean and needn't be a level. Weight in a distant band can pull a mark far out, and the centre too.", "The U lowers the filled states of the shell that it acts on and raises the empty ones, so these figures depend on its size.", "The shares of the highest filled and the lowest empty state are means over any states that are degenerate with them. Those within 0.3 eV can differ, since a flatter band nearby can outweigh that state.", "The rest of the states lies in shells that aren't named, such as most elements' outer s, or in no orbital, as between the atoms. Most metals' empty p shells aren't projected on, so their neighbours' counts and shares take in part of that weight.", "These states are calculated without spin–orbit coupling, which would split Br 4p.", "The remaining notes are on the crystal's structure and ground state.", "In our tests on five chlorides and bromides, the gap in r²SCAN with a U was up to 1.5 eV too narrow.", "r²SCAN+U+rVV10 can choose the wrong magnetic order, or give one to a crystal that really has none.", "A U can give moments to a compound with one d electron that really has none, as it does the metal SrVO₃, and VO₂, whose ions really pair."], "caution": "The crystal's structure or ground state is in some doubt; see the notes after the results.", "structure": {"cell": {"a": 7.426, "c": 6.135}, "sites": [["Ti", "3d", 0.1591, 0.8409, 0], ["S", "1a", 0, 0, 0.209], ["Br", "1b", "1/3", "2/3", 0.7489], ["Br", "3d", 0.4969, 0.5031, 0.2322], ["Br", "3d", 0.8367, 0.1633, 0.7461]], "relaxed_in": "r²SCAN+U+rVV10 (U = 1.4 eV on Ti)", "starting_structure": "a calculated one, made by putting other elements into a structure from the Materials Project or the Crystallography Open Database and relaxing it with the learned potential PET-OMat"}, "values": {"filled_shells": {"Ti 3d": {"electrons_per_atom": 2.5, "centre_eV": -2.22, "lower_mark_eV": null, "upper_mark_eV": -0.2}, "S 3p": {"electrons_per_atom": 4.7, "centre_eV": -2.43, "lower_mark_eV": -4.2, "upper_mark_eV": -1.3}, "Br 4p": {"electrons_per_atom": 5.4, "centre_eV": -2.99, "lower_mark_eV": -4.5, "upper_mark_eV": -1.5}}, "shares_within_0.3_eV_of_the_valence_band_top_percent": {"Ti 3d": 80, "Br 4p": 14, "S 3p": 5, "the rest": 1}, "shares_within_0.3_eV_of_the_conduction_band_bottom_percent": {"Ti 3d": 83, "Br 4p": 10, "S 3p": 3, "the rest": 3}, "shares_of_the_highest_filled_state_percent": {"Ti 3d": 77, "Br 4p": 19, "S 3p": 4, "the rest": 1}, "shares_of_the_lowest_empty_state_percent": {"Ti 3d": 82, "Br 4p": 8, "S 3p": 5, "the rest": 5}, "other_spins_edge_below_the_valence_band_top_eV": 1.12, "other_spins_edge_above_the_conduction_band_bottom_eV": 0.72, "top_and_bottom_have_opposite_spins": false}, "ground_state": {"method": "r²SCAN+U+rVV10", "program": "our DFT code", "energy_above_hull_meV_per_atom": 15, "magnetic_order": "ferromagnetic", "kind_of_order_is_decided_in_this_method": false}, "notes_on_the_results": {"notes": ["Part of Ti 3d lies far down, among the s bands, which pull its lower mark down to −6.1 eV, so that isn't given as a value.", "The remaining notes are on the crystal's structure and ground state.", "The electrons with a U may settle in several states, and this is the lowest that a search found in this cell."]}, "run_times": {"this_property": ["Our DFT code, r²SCAN+U+rVV10 single point with density of states (22 atoms, 36 k-points, 441-point k-mesh for the density of states, spin-polarised): 8.4 min on 16 vCPUs (Intel Xeon)."]}}